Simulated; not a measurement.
{"reaction": "Ta(OMe)5 + SiH4 → TaH(OMe)4 + SiH3(OMe)", "what": "Exchange of OMe in pentamethoxotantalum with SiH4, giving the hydride and SiH3–OMe, in the gas", "ligands": {"OMe": "methoxo"}, "about": "Each species is calculated as one uncharged molecule in vacuum, in its lowest form found, whatever its form in a real solid, liquid or vapour. Molecules are chosen to fill series, and some have never been made.", "series": ["Exchange of X in TaX5 with SiH4, giving the hydride and SiH3–X, in the gas", "Exchange of OMe in Ta(OMe)5 with a co-reactant, in the gas"], "method": {"program": "The DFT code, in Gaussian basis sets, with all electrons and scalar relativity (X2C).", "structures": "Shapes, conformers and spins were searched with the learned potential OrbMol-v2. The lowest few of each spin were then relaxed in PBE0-D3(BJ), which also gave the harmonic vibrations. That used x2c-TZVPPall on C and H, and the energies' basis on other atoms.", "energies": "Single points on those structures, each with a search for lower electronic states, in x2c-TZVPPall (quadruple zeta from K on) with added diffuse functions, and with no counterpoise correction. Open shells are unrestricted, and so is a singlet where that lowers it. Each species has the spin that is lowest in ωB97M-V, which is the main method. ωB97M(2) is a double hybrid.", "CCSD(T)": "On restricted Hartree–Fock orbitals, in x2c-TZVPPall, plus MP2's change on going to x2c-QZVPPall with added diffuse functions. Hf to Hg instead have cc-pwCVTZ-PP and cc-pwCVQZ-PP, with core potentials. The valence is correlated, with any shells just under it, and the rest is frozen. It isn't extrapolated to a complete basis.", "thermal_terms": "An ideal gas at 1 bar, of rigid rotors with PBE0-D3(BJ)'s unscaled harmonic vibrations. The entropy of modes under about 100 cm⁻¹ is damped by Grimme's formula. Only one conformer counts, so entropies and free energies of floppy molecules are rough. All the methods share these terms, and the spin–orbit shift.", "charges_and_bond_orders": "Intrinsic charges and spin populations come from the DFT code's own form of intrinsic atomic orbitals, and bond orders are Wiberg–Mayer indices in similar orbitals.", "spin_orbit_coupling": "Its shift is that of self-consistent two-component PBE0, in a triple-zeta basis with spin–orbit core potentials on heavy atoms. A light degenerate radical has its first-order lowering instead, and a free F, Cl or Br atom has its hydride's shift plus that lowering (an atom's from the DFT code's built-in PBE atom)."}, "check_against_measurements": "This reaction counts as unchecked, as the check had too few cases like it. On 30 measured exchange enthalpies (nearly all the mean, per ligand, of replacing all of a centre's halides, methyls or hydrides with HF or water), ωB97M-V is off by a mean of 5 kJ/mol (11%), and passes the marks that were set beforehand.", "check_of_the_search": "Of 139 random reactions that were searched again, with 2.5 times the effort and other random starts, 0 of 263 species and 2 of 32 saddles came out over 4 kJ/mol lower. The largest fall in a barrier was 41 kJ/mol (13%). The reaction enthalpies moved by a mean of 0.1 kJ/mol (0.04%). That leaves out 1 whose repeat hadn't ended.", "products_less_reactants": {"enthalpy_at_298_K_kJ_per_mol": {"ωB97M-V": 43.7, "PBE0-D3(BJ)": 45.2, "r²SCAN-D4": 50.4, "ωB97M(2)": 46.9, "CCSD(T)": 50.4}, "agreement": "The 5 values agree on its sign. They span 7 kJ/mol, or 15% of ωB97M-V's.", "its_parts_kJ_per_mol": {"ωB97M-V electronic energy": 42.4, "spin–orbit shift": -0.4, "PBE0-D3(BJ) zero-point energy": 4.2, "heating to 298 K": -2.5}, "PBE0-D3(BJ)_entropy_at_298_K_J_per_mol_K": 29, "ωB97M-V_Gibbs_energy_at_1_bar_kJ_per_mol": {"298 K": 35, "500 K": 29, "700 K": 24}, "D3(BJ)_dispersion's_part_of_PBE0's_value_kJ_per_mol": 5.2}, "barrier": {"path": "One step, in the reactant's spin, in which one molecule of silane passes a hydrogen to the centre and takes the ligand, through a four-membered ring. No other mechanism was searched, and one may be faster.", "search": "It's the lowest found in 56 tries with the learned potential OrbMol-v2, refined in PBE0-D3(BJ). Only the potential's own saddle, which lies close by, was followed downhill to both sides.", "check_against_measurements": "This kind of step is unchecked, as the check had no such case. A check on 9 measured activation energies (of β-hydride elimination from alkyls of B, Al and Ga, and of the decay of SiH4, Si2H6 and GeH4) missed its marks, as only 5 gave a saddle in PBE0. With ωB97M-V added for such saddles, 9 of the same cases give one, and ωB97M-V is off by a mean of 10 kJ/mol (6.3%), and most on Si2H6, whose saddle lies under its products. Its changes between like molecules are 83% off, and too few are clear for a verdict.", "notes": ["In enthalpy the saddle lies below the separate products, so parting those takes more than this barrier."], "from_the_separate_reactants_to_the_saddle_without_tunnelling": {"enthalpy_at_298_K_kJ_per_mol": {"ωB97M-V": 27.2, "PBE0-D3(BJ)": 23.0, "r²SCAN-D4": 25.9, "ωB97M(2)": 27.1, "CCSD(T)": 27.3}, "agreement": "The 5 values agree on its sign. They span 4 kJ/mol, or 16% of ωB97M-V's.", "its_parts_kJ_per_mol": {"ωB97M-V electronic energy": 21.6, "spin–orbit shift": 0.2, "PBE0-D3(BJ) zero-point energy": 10.0, "heating to 298 K": -4.6}, "PBE0-D3(BJ)_entropy_at_298_K_J_per_mol_K": -165, "ωB97M-V_Gibbs_energy_at_1_bar_kJ_per_mol": {"298 K": 77, "500 K": 111, "700 K": 145}, "D3(BJ)_dispersion's_part_of_PBE0's_value_kJ_per_mol": -21.9}, "saddle_in_PBE0-D3(BJ)": {"imaginary_wavenumber_cm⁻¹": 182, "breaking": [{"bond": "Si–H", "length_Å": 1.612, "order": 0.57}, {"bond": "Ta–O", "length_Å": 2.122, "order": 0.43}], "forming": [{"bond": "Ta–H", "length_Å": 2.011, "order": 0.23}, {"bond": "O–Si", "length_Å": 1.883, "order": 0.4}], "moving_hydrogen's_intrinsic_charge_e": -0.24, "centre's_intrinsic_charge_e": 1.76, "atoms_Å": "Ta 0.000 0.000 0.000; C 2.551 -0.597 1.806; O 1.479 -0.741 0.936; H 2.838 -1.571 2.213; H 2.295 0.061 2.645; H 3.414 -0.171 1.286; C -1.019 -2.736 0.951; O -1.126 -1.470 0.368; H -1.763 -2.839 1.745; H -0.021 -2.889 1.373; H -1.207 -3.506 0.199; C 0.641 0.220 -3.008; O 0.759 -0.262 -1.703; H 0.547 -0.620 -3.700; H -0.240 0.863 -3.104; H 1.533 0.793 -3.277; C -2.160 2.246 -0.544; O -1.334 1.141 -0.707; H -2.240 2.517 0.513; H -3.159 2.015 -0.926; H -1.767 3.106 -1.092; C -0.796 0.579 3.017; O -0.341 1.094 1.786; H -0.396 1.187 3.833; H -1.887 0.607 3.050; H -0.462 -0.453 3.152; Si 0.899 2.496 1.586; H 1.058 1.700 0.193; H 2.225 3.126 1.221; H 1.166 2.346 3.058; H -0.077 3.575 1.298"}}, "rates": {"method": "Transition-state theory for this one path, with no tunnelling or recrossing, for a free precursor molecule in 100 Pa of the co-reactant. It's capped where the step or its reverse would outrun the collisions of hard spheres 5 Å across. It's the forward rate alone, in the high-pressure limit, so a small molecule at a reactor's pressure can be far slower, and a surface far faster. The rates aren't checked against measurements, and an error of 10 kJ/mol changes one 8-fold at 300 °C. The methods share their entropies, whose error can be tenfold too, and isn't in the spread.", "200 °C": {"log10_of_the_rate_per_s": {"ωB97M-V": -1.8, "PBE0-D3(BJ)": -1.3, "r²SCAN-D4": -1.6, "ωB97M(2)": -1.7, "CCSD(T)": -1.8}, "spread_across_methods_in_powers_of_ten": 0.5, "in_ωB97M-V": {"set_by": "the saddle", "ΔH_kJ_per_mol": 27, "log10_of_the_prefactor_of_exp(−ΔH/RT)_per_s": 1.2}}, "300 °C": {"log10_of_the_rate_per_s": {"ωB97M-V": -1.2, "PBE0-D3(BJ)": -0.8, "r²SCAN-D4": -1.1, "ωB97M(2)": -1.2, "CCSD(T)": -1.2}, "spread_across_methods_in_powers_of_ten": 0.4, "in_ωB97M-V": {"set_by": "the saddle", "ΔH_kJ_per_mol": 27, "log10_of_the_prefactor_of_exp(−ΔH/RT)_per_s": 1.3}}, "400 °C": {"log10_of_the_rate_per_s": {"ωB97M-V": -0.8, "PBE0-D3(BJ)": -0.4, "r²SCAN-D4": -0.7, "ωB97M(2)": -0.8, "CCSD(T)": -0.8}, "spread_across_methods_in_powers_of_ten": 0.3, "in_ωB97M-V": {"set_by": "the saddle", "ΔH_kJ_per_mol": 28, "log10_of_the_prefactor_of_exp(−ΔH/RT)_per_s": 1.4}}}, "species": [{"species": "Ta(OMe)5", "name": "pentamethoxotantalum", "formula": "C5H15O5Ta", "spin": "singlet", "starts_relaxed": {"by the learned potential": 40, "by DFT, until clearly higher": 1}, "in_PBE0-D3(BJ)": {"bonds_to_the_centre": [{"ligand": "OMe", "count": 3, "distances_Å": {"Ta–O": 1.904}, "bond_order": 0.92, "relaxed_force_constant_N_per_m": 350, "ligand's_intrinsic_charge_e": -0.35}, {"ligand": "OMe", "count": 1, "distances_Å": {"Ta–O": 1.887}, "bond_order": 0.95, "relaxed_force_constant_N_per_m": 383, "ligand's_intrinsic_charge_e": -0.35}, {"ligand": "OMe", "count": 1, "distances_Å": {"Ta–O": 1.918}, "bond_order": 0.88, "relaxed_force_constant_N_per_m": 325, "ligand's_intrinsic_charge_e": -0.38}], "angles_degrees": {"O–Ta–O": [86, 87, 89, 90, 92, 95, 118, 119, 123, 172]}, "centre's_charge_e": {"intrinsic": 1.85, "Bader": 3.02}, "dipole_moment_D": 0.89, "highest_filled_level_eV": -7.66, "orbital_gap_eV": 7.36, "zero_point_energy_kJ_per_mol": 549.5, "entropy_at_298_K_J_per_mol_K": 581, "strongest_harmonic_infrared_bands_[cm⁻¹,km/mol]": [[1147, 680], [1176, 449], [1187, 394], [1192, 278], [3017, 293]], "atoms_Å": "Ta 0.000 0.000 0.000; C 2.326 -1.004 1.881; O 1.570 -0.782 0.740; H 2.139 -2.003 2.288; H 2.079 -0.262 2.649; H 3.392 -0.925 1.646; C -0.458 -3.018 0.269; O -0.843 -1.714 -0.057; H -0.997 -3.358 1.159; H 0.617 -3.080 0.463; H -0.705 -3.690 -0.558; C 0.471 1.318 -2.729; O 0.843 0.638 -1.564; H 0.648 0.682 -3.600; H -0.587 1.595 -2.697; H 1.074 2.224 -2.833; C -3.064 0.411 -0.578; O -1.705 0.696 -0.536; H -3.591 0.889 0.255; H -3.226 -0.671 -0.516; H -3.500 0.779 -1.511; C -0.883 2.140 2.018; O -0.048 1.123 1.544; H -0.302 3.054 2.171; H -1.690 2.352 1.310; H -1.320 1.846 2.976"}}, {"species": "SiH4", "name": "silane", "formula": "H4Si", "smiles": "[SiH4]", "spin": "singlet"}, {"species": "TaH(OMe)4", "name": "hydridotetramethoxotantalum", "formula": "C4H13O4Ta", "spin": "singlet", "starts_relaxed": {"by the learned potential": 32, "by DFT, until clearly higher": 2}, "in_PBE0-D3(BJ)": {"bonds_to_the_centre": [{"ligand": "H", "count": 1, "distances_Å": {"Ta–H": 1.778}, "bond_order": 0.8, "relaxed_force_constant_N_per_m": 183, "ligand's_intrinsic_charge_e": -0.3}, {"ligand": "OMe", "count": 3, "distances_Å": {"Ta–O": 1.901}, "bond_order": 0.94, "relaxed_force_constant_N_per_m": 371, "ligand's_intrinsic_charge_e": -0.35}, {"ligand": "OMe", "count": 1, "distances_Å": {"Ta–O": 1.879}, "bond_order": 1.0, "relaxed_force_constant_N_per_m": 422, "ligand's_intrinsic_charge_e": -0.3}], "angles_degrees": {"H–Ta–O": [80, 82, 118], "O–Ta–O": [93, 96, 124, 162]}, "centre's_charge_e": {"intrinsic": 1.66, "Bader": 2.83}, "dipole_moment_D": 1.57, "highest_filled_level_eV": -7.36, "orbital_gap_eV": 7.04, "zero_point_energy_kJ_per_mol": 459.1, "entropy_at_298_K_J_per_mol_K": 518, "strongest_harmonic_infrared_bands_[cm⁻¹,km/mol]": [[1146, 339], [1162, 191], [1193, 908], [1808, 273], [3016, 382]], "atoms_Å": "Ta 0.000 0.000 0.000; H -0.918 0.503 -1.438; C 0.225 -2.034 -2.410; O 0.399 -1.453 -1.159; H 1.190 -2.147 -2.914; H -0.226 -3.026 -2.309; H -0.426 -1.416 -3.035; C 3.061 -0.063 -0.144; O 1.815 0.519 0.118; H 3.681 0.644 -0.702; H 2.952 -0.980 -0.732; H 3.570 -0.302 0.793; C -1.467 2.759 0.529; O -0.702 1.609 0.671; H -2.266 2.772 1.277; H -0.843 3.645 0.673; H -1.917 2.803 -0.467; C -0.903 -2.493 1.536; O -0.863 -1.123 1.254; H -0.470 -3.077 0.719; H -1.941 -2.802 1.682; H -0.349 -2.704 2.455"}}, {"species": "SiH3(OMe)", "name": "methoxysilane", "formula": "CH6OSi", "spin": "singlet", "starts_relaxed": {"by the learned potential": 16, "by DFT, until clearly higher": 1}, "in_PBE0-D3(BJ)": {"bonds_to_the_centre": [{"ligand": "H", "count": 2, "distances_Å": {"Si–H": 1.489}, "bond_order": 0.91, "relaxed_force_constant_N_per_m": 276, "ligand's_intrinsic_charge_e": -0.16}, {"ligand": "H", "count": 1, "distances_Å": {"Si–H": 1.479}, "bond_order": 0.95, "relaxed_force_constant_N_per_m": 291, "ligand's_intrinsic_charge_e": -0.13}, {"ligand": "OMe", "count": 1, "distances_Å": {"Si–O": 1.642}, "bond_order": 0.79, "relaxed_force_constant_N_per_m": 468, "ligand's_intrinsic_charge_e": -0.45}], "angles_degrees": {"H–Si–H": [108, 110], "H–Si–O": [107, 111]}, "centre's_charge_e": {"intrinsic": 0.91, "Bader": 2.86}, "dipole_moment_D": 1.08, "highest_filled_level_eV": -8.21, "orbital_gap_eV": 8.01, "zero_point_energy_kJ_per_mol": 175.9, "entropy_at_298_K_J_per_mol_K": 297, "strongest_harmonic_infrared_bands_[cm⁻¹,km/mol]": [[953, 134], [974, 188], [1150, 164], [2197, 238], [2254, 102]], "atoms_Å": "Si 0.000 0.000 0.000; H -0.521 1.389 -0.130; H 0.545 -0.158 1.377; H 1.055 -0.252 -1.005; C -2.361 -1.144 0.496; O -1.189 -1.097 -0.285; H -2.133 -1.347 1.548; H -2.991 -1.948 0.117; H -2.921 -0.204 0.435"}}], "run_times": ["search over shapes, conformers and spins, with the learned potential OrbMol-v2, 4 runs (5 to 26 atoms): 10 to 516 s each on 4 vCPUs (AMD EPYC).", "PBE0-D3(BJ) relaxations and vibrations, in the DFT code (26 atoms): 207 s on 16 vCPUs (AMD EPYC).", "single points in four functionals, with PBE0's charges and bond orders, in the DFT code, 2 runs (26 to 31 atoms): 91 to 117 s each on 16 vCPUs (AMD EPYC).", "PBE0-D3(BJ) relaxations and vibrations, in the DFT code, 2 runs (5 to 9 atoms): 10 to 14 s each on 4 vCPUs (AMD EPYC).", "single points in four functionals, with PBE0's charges and bond orders, in the DFT code, 2 runs (5 to 9 atoms): 12 to 21 s each on 4 vCPUs (AMD EPYC).", "PBE0-D3(BJ) relaxations and vibrations, in the DFT code (22 atoms): 384 s on 8 vCPUs (AMD EPYC).", "single points in four functionals, with PBE0's charges and bond orders, in the DFT code (22 atoms): 117 s on 8 vCPUs (AMD EPYC).", "PBE0 single points without and with spin–orbit coupling, in the DFT code, 2 runs (22 to 26 atoms): 12 to 17 s each on 8 vCPUs (AMD EPYC).", "CCSD(T) in a triple-zeta basis, and MP2 in a quadruple-zeta one, in the DFT code, 3 runs (22 to 31 atoms): 27 to 68 s each on one H200.", "PBE0 single points without and with spin–orbit coupling, in the DFT code, 2 runs (5 to 9 atoms): 2 to 4 s each on 4 vCPUs (AMD EPYC).", "CCSD(T) in a triple-zeta basis, and MP2 in a quadruple-zeta one, in the DFT code (5 atoms): 5 s on 4 vCPUs (AMD EPYC).", "CCSD(T) in a triple-zeta basis, and MP2 in a quadruple-zeta one, in the DFT code (9 atoms): 10 s on 8 vCPUs (AMD EPYC).", "search for the saddle point, with the learned potential OrbMol-v2 (31 atoms): 2,828 s on 4 vCPUs (AMD EPYC).", "PBE0-D3(BJ) saddle search and vibrations, in the DFT code (31 atoms): 278 s on 16 vCPUs (AMD EPYC).", "PBE0 single points without and with spin–orbit coupling, in the DFT code (31 atoms): 23 s on 16 vCPUs (AMD EPYC)."]}